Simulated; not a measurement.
{"material": "amorphous SrTiO₃", "defect": "Cl in place of O", "method": "These results are calculated by density functional theory, in the hybrid HSE06 unless a key names another functional. The film is modelled by 6 periodic cells, with no surface, which were chosen from 8 for a low energy and a wide gap. First the learned potential PET-MAD-S 1.6 quenched them from the melt at about 60 K/ps, with springs to keep hot anions from pairing. r²SCAN then aged each by keeping whichever of over 100 local disturbances lowered it, and r²SCAN+rVV10 relaxed it to zero stress. Plain r²SCAN then relaxed its atoms once more. Each site is a random O atom of a cell. The film only relaxes about the defect, and isn't melted or annealed with it, so an impurity that was there during growth may be bonded otherwise. Our plane-wave PAW DFT code relaxed each charge at fixed volume and spin, first in r²SCAN (500 eV) from distorted starts and from the neighbouring charges' structures, and then in HSE06 (450 eV) from the best of those, at Γ. Spin–orbit coupling and zero-point motion are left out. Charged cells have Kumagai and Oba's correction, and vertical levels that of Gake et al., both in our own code, with the film's dielectric constants from perturbation theory in r²SCAN, at Γ in one to three of its cells.", "known_error": "In our tests, mostly on vacancies, H and main-group guests in oxides and nitrides, a site's thermodynamic level in HSE06 moved by 0.05 eV in VASP at the same structures (root mean square), by 0.2 in a cell four times as large, and by 0.2 with 60% more starts, which moved a mean of six sites by 0.1. Most hardly moved, and a few by 1 eV or more. Those starts moved HSE06's vertical levels by 0.4 eV, and formation energies in both HSE06 and r²SCAN by 0.2, apart from two sites in Si₃N₄. Where we compared them, HSE06's gaps of such cells lay from about 1.5 eV under measured ones (SiO₂ and AlN) to about 1 over (Nb₂O₅), so whether a level near an edge is in a real film's gap isn't settled.", "check_against_measurements": "In HSE06, eleven vertical levels in amorphous oxides were 0.9 eV from measured absorption, photoemission and detrapping energies (root mean square), which misses our bar of 0.6, though an absorption also has the attraction that these leave out. The error in a change was 1.2 eV, against 2.1 for predicting none. HSE06's thermodynamic levels in two silicate glasses failed against redox potentials in melts: under 80% of pairs were in order, and changes were worse than predicting none. A melt compensates each charge and these cells don't, and the errors follow the defect's charge, by about 1 eV for each unit.", "definitions": "A level is the Fermi level at which two relaxed charges are equal in energy, whatever barrier lies between them. A vertical level keeps the atoms of its first charge, and has no attraction between electron and hole. Each method's edges are its own highest filled and lowest empty levels of the same cell with nothing added. They can be tail states, and they and the film's own traps can lie on the miscoordinated atoms that a fast quench leaves. U is the level at which a charge gains an electron less that at which it loses one. It is given only at sites where every carrier is on or beside the defect, so its mean needn't be the difference of the mean levels. A carrier counts as spread if under about half of it lies in a sphere of 15 atoms' volume. So small a cell can't hold a shallow, hydrogen-like state. A state with no unpaired electron is spin-restricted. Each method has its own state of each charge, which is the lowest that it found, except that one with a spread carrier has to be 0.7 eV lower to count, and one with a carrier trapped elsewhere 0.5 eV. Charges that weren't tried can be lower, as the film itself can trap further carriers. A bond is any contact within 0.45 Å of the covalent radii's sum that no third atom bridges at over 80°. Formation energies have the Fermi level at the method's own valence edge, and exchange atoms with Cl₂ molecules and O₂ molecules. They leave out what the glass itself gained, where undoing the defect shows a gain. An atom's spin or share is that in its Voronoi cell.", "charges_tried": ["+1", "0", "−1"], "site": "6 of 6", "place_angstrom": [3.5, 4.39, 2.93], "bonds_of_the_O_that_was_there_in_r2scan": "Ti at 1.82, Sr at 2.52, Sr at 2.69, Sr at 2.78, Sr at 2.79 Å", "the_host_cells_atoms_by_number_of_bonds_in_r2scan": {"O": {"3": 15, "4": 42, "5": 6}, "Sr": {"6": 11, "7": 8, "8": 1, "9": 1}, "Ti": {"4": 4, "5": 14, "6": 3}}, "structure_before_relaxing_made_from_the_r2scan_host": {"lattice_angstrom": [[11.464, -0.147, -0.447], [-0.154, 11.948, -0.421], [-0.447, -0.413, 11.428]], "positions_angstrom": {"O1": [4.31, 3.38, 9.36], "O2": [9.69, 2.87, 1.45], "O3": [8.08, 9.52, 4.26], "O4": [0.43, 6.87, 7.25], "O5": [6.58, 5.36, 3.87], "O6": [7.07, 0.87, 1.46], "O7": [7.52, 3.92, 6.36], "O8": [5.19, -0.93, 2.92], "O9": [7.19, 2.65, 3.82], "O10": [8.88, 6.12, 5.21], "O11": [7.05, 2.69, 9.05], "O12": [3.0, 1.27, 5.42], "O13": [4.78, 1.73, 2.46], "O14": [0.93, 8.01, 1.34], "O15": [8.18, -0.38, 10.66], "O16": [4.66, 0.26, 7.65], "O17": [10.14, 4.43, 7.77], "O18": [1.79, -0.39, 3.72], "O19": [7.83, 6.13, 10.12], "O20": [3.42, 10.36, 5.35], "O21": [0.75, 3.83, 2.87], "O22": [0.67, 9.39, 8.2], "O23": [5.13, 7.46, 9.71], "O24": [7.54, 9.97, 1.96], "O25": [10.21, 2.98, 10.03], "O26": [7.76, 8.87, 10.9], "O27": [2.24, 0.09, 9.33], "O28": [3.18, 11.22, 0.6], "O29": [6.79, 10.86, 7.37], "O30": [3.06, 5.73, 0.04], "O31": [0.88, 8.82, 4.51], "O32": [1.3, 3.81, 8.76], "O33": [4.83, 3.07, 6.74], "O34": [3.97, 6.83, 6.81], "O35": [10.84, 1.75, 5.72], "O36": [5.46, 8.34, 3.36], "O37": [3.59, 8.27, 0.69], "O38": [1.95, 7.58, 9.74], "O39": [10.67, 0.25, 8.13], "O40": [9.93, 7.79, 8.66], "O41": [2.42, 6.94, 3.24], "O42": [9.62, 3.89, 3.94], "O43": [1.74, 13.85, 0.25], "O44": [2.19, 4.71, 5.31], "O45": [6.28, 3.77, 1.0], "O46": [10.16, 11.2, 3.99], "O47": [0.96, -0.41, 6.83], "O48": [0.28, 11.16, 10.4], "O49": [0.02, 6.1, 3.89], "O50": [5.96, 10.94, -0.27], "O51": [9.46, 11.41, 1.33], "O52": [9.42, 10.22, 6.47], "O53": [11.48, 5.94, 9.88], "O54": [5.78, 5.48, 8.02], "O55": [9.65, 5.66, 1.39], "O56": [6.95, 8.0, 7.32], "O57": [5.99, 10.86, 4.99], "O58": [8.29, 12.49, 5.51], "O59": [6.77, 7.04, 0.91], "O60": [4.46, 1.14, -0.2], "O61": [4.41, 9.28, 7.78], "O62": [10.13, 8.52, 2.48], "Sr63": [3.89, 3.49, 0.31], "Sr64": [10.22, 7.59, -0.14], "Sr65": [6.01, 0.56, 9.74], "Sr66": [2.36, 1.96, 3.14], "Sr67": [8.29, 5.99, 7.67], "Sr68": [3.59, 9.28, 10.15], "Sr69": [4.72, 6.38, 1.99], "Sr70": [8.01, 7.13, 2.96], "Sr71": [2.77, 2.01, 7.79], "Sr72": [3.09, 5.48, 8.91], "Sr73": [3.0, 9.61, 2.59], "Sr74": [2.31, 8.43, 6.42], "Sr75": [10.79, 1.31, -0.15], "Sr76": [4.66, 5.04, 5.36], "Sr77": [9.36, 1.48, 3.55], "Sr78": [5.55, 1.36, 5.23], "Sr79": [10.24, 8.23, 5.43], "Sr80": [8.5, 9.7, 8.68], "Sr81": [-0.11, 4.65, 6.13], "Sr82": [9.02, 2.29, 7.72], "Sr83": [8.36, 4.29, -0.25], "Ti84": [6.25, 9.88, 3.34], "Ti85": [-0.22, 4.34, 9.6], "Ti86": [1.97, 5.11, 3.6], "Ti87": [6.66, 7.31, 10.78], "Ti88": [2.22, 7.31, 0.08], "Ti89": [5.35, 7.49, 7.83], "Ti90": [0.61, 7.66, 3.21], "Ti91": [0.2, 7.6, 8.84], "Ti92": [10.5, 12.01, 5.73], "Ti93": [10.42, 4.31, 2.32], "Ti94": [2.57, 0.51, -0.16], "Ti95": [5.1, 0.06, 1.31], "Ti96": [4.94, 10.64, 6.63], "Ti97": [9.34, 10.14, 2.73], "Ti98": [2.25, -0.34, 5.41], "Ti99": [7.82, 10.8, 5.8], "Ti100": [5.7, 3.65, 8.21], "Ti101": [0.48, 11.2, 8.55], "Ti102": [7.86, 11.07, 0.25], "Ti103": [7.96, 4.55, 4.74], "Ti104": [6.44, 2.46, 2.19], "Cl105": [3.5, 4.39, 2.93]}}, "gap_in_hse06_ev": 4.64, "gap_in_r2scan_ev": 3.29, "levels": [{"charges": "+1/0", "above_valence_edge_in_hse06_ev": 3.96, "below_conduction_edge_in_hse06_ev": 0.68, "above_valence_edge_in_r2scan_ev": 3.1, "notes_on_hse06": ["Here the spin changes on the atoms beside the Cl, and hardly on the Cl itself."]}, {"charges": "0/−1", "above_valence_edge_in_hse06_ev": 3.8, "below_conduction_edge_in_hse06_ev": 0.84, "above_valence_edge_in_r2scan_ev": 3.37, "notes_on_hse06": ["Here a carrier lies mainly on the film's atoms beyond the defect's first neighbours at charge −1, in a trap that the film has anyway or that the defect made."]}, {"charges": "+1/−1", "above_valence_edge_in_hse06_ev": 3.88, "below_conduction_edge_in_hse06_ev": 0.76, "above_valence_edge_in_r2scan_ev": 3.24, "notes_on_hse06": ["Here a carrier lies mainly on the film's atoms beyond the defect's first neighbours at charge −1, in a trap that the film has anyway or that the defect made."]}], "vertical_levels": [{"from_charge": "0", "to_charge": "+1", "above_valence_edge_in_hse06_ev": 2.72, "below_conduction_edge_in_hse06_ev": 1.92}], "states_in_hse06": [{"charge": "+1", "unpaired_electrons": 0, "lowest_of_the_charges_tried_at_fermi_levels": "below 3.88 eV", "formation_energy_in_hse06_ev": -1.38, "formation_energy_in_r2scan_ev": -0.61, "correction_included_in_hse06_ev": 0.19, "bonds_of_the_added_Cl": "Ti at 2.49, Sr at 2.82, Sr at 2.88, Sr at 2.88, Sr at 3.01 Å", "unpaired_electrons_tried_in_either_method": [0], "starts": {"HSE06": 1, "r²SCAN": 7}, "largest_force_ev_per_angstrom": 0.023, "relaxed_positions_of_atoms_that_moved_over_0.15_angstrom": {"O44": [2.2, 4.89, 5.43], "O45": [6.34, 3.64, 0.92], "Sr63": [3.99, 3.48, 0.11], "Sr66": [2.24, 1.79, 3.03], "Sr69": [4.73, 6.6, 1.89], "Sr76": [4.82, 5.24, 5.53], "Ti86": [1.76, 5.27, 3.8], "Cl105": [3.86, 4.17, 3.04]}}, {"charge": "0", "unpaired_electrons": 1, "carriers": "on or beside the defect", "formation_energy_in_hse06_ev": 2.58, "formation_energy_in_r2scan_ev": 2.49, "bonds_of_the_added_Cl": "Ti at 2.48, Sr at 2.83, Sr at 2.86, Sr at 2.87, Sr at 3.02 Å", "atoms_with_most_spin": [{"atom": "Ti86", "spin": 0.7, "from_the_added_atom_angstrom": 2.5, "bonds": "O at 1.77, O at 1.97, O at 1.97, O at 2.01, Cl at 2.48 Å"}, {"atom": "Ti90", "spin": 0.17, "from_the_added_atom_angstrom": 4.7, "bonds": "O at 1.76, O at 1.85, O at 1.90, O at 1.94, O at 2.31 Å"}], "other_minima": [{"uncorrected_energy_over_this_in_hse06_ev": -0.19, "unpaired_electrons": 1, "carriers": "some trapped elsewhere in the film"}], "unpaired_electrons_tried_in_either_method": [1], "starts": {"HSE06": 3, "r²SCAN": 12}, "largest_force_ev_per_angstrom": 0.037, "relaxed_positions_of_atoms_that_moved_over_0.15_angstrom": {"O34": [3.96, 6.96, 6.9], "O44": [2.21, 4.88, 5.56], "O45": [6.31, 3.64, 0.92], "Sr63": [3.96, 3.49, 0.09], "Sr66": [2.2, 1.81, 3.05], "Sr69": [4.72, 6.59, 1.91], "Sr76": [4.78, 5.25, 5.52], "Ti86": [1.79, 5.24, 3.89], "Cl105": [3.85, 4.14, 3.04]}}, {"charge": "−1", "unpaired_electrons": 2, "carriers": "some trapped elsewhere in the film", "lowest_of_the_charges_tried_at_fermi_levels": "above 3.88 eV", "formation_energy_in_hse06_ev": 6.38, "formation_energy_in_r2scan_ev": 5.86, "correction_included_in_hse06_ev": 0.03, "bonds_of_the_added_Cl": "Ti at 2.56, Sr at 2.82, Sr at 2.87, Sr at 2.87, Sr at 3.01 Å", "atoms_with_most_spin": [{"atom": "Ti92", "spin": 0.81, "from_the_added_atom_angstrom": 7.1, "bonds": "O at 1.80, O at 2.02, O at 2.04, O at 2.16, O at 2.18, O at 2.30 Å"}, {"atom": "Ti90", "spin": 0.81, "from_the_added_atom_angstrom": 4.9, "bonds": "O at 1.79, O at 1.98, O at 1.99, O at 2.13, O at 2.15 Å"}], "other_minima": [{"uncorrected_energy_over_this_in_hse06_ev": 0.86, "unpaired_electrons": 0}], "unpaired_electrons_tried_in_either_method": [0, 2], "starts": {"HSE06": 4, "r²SCAN": 17}, "largest_force_ev_per_angstrom": 0.024, "relaxed_positions_of_atoms_that_moved_over_0.15_angstrom": {"O2": [9.86, 2.82, 1.48], "O13": [4.8, 1.58, 2.46], "O34": [3.95, 6.94, 6.91], "O39": [10.65, 0.21, 8.32], "O44": [2.22, 4.85, 5.47], "O45": [6.32, 3.64, 0.9], "O49": [0.05, 6.03, 4.03], "Sr63": [3.95, 3.46, 0.09], "Sr66": [2.23, 1.77, 3.07], "Sr69": [4.76, 6.55, 1.9], "Sr76": [4.78, 5.24, 5.51], "Ti86": [1.75, 5.31, 3.84], "Cl105": [3.87, 4.12, 3.03]}}]}